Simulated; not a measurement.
{"formula": "Mg2NbN3", "space_group": "Cmc2_1", "property": "effective masses", "method": {"name": "r²SCAN without spin–orbit coupling or phonons, as the bare bands' conductivity masses, averaged over each edge's carriers at 300 K", "program": "The DFT code and BoltzTraP2 26.3.1", "known_error": "In our tests against HSE06 with spin–orbit coupling, r²SCAN's mean masses were 8% off for the electrons of 12 semiconductors and 13% off for the holes of nine, which were mostly too light."}, "notes": ["A carrier's mass is the harmonic mean over directions.", "The distance to the next band is the least at one k-point, among the states within 0.1 eV of the edge.", "Coordinates of k are in the reciprocal axes of the conventional cell.", "The remaining notes are on the crystal's structure and ground state.", "The gap in r²SCAN is typically 20 to 30% too narrow, by our tests."], "values": {"electron_mass_mₑ": 0.99, "electron_masses_by_direction_mₑ": {"along c": 0.44, "along b": 2.6, "along a": 2.6}, "electron_density_of_states_mass_mₑ": 1.3, "effective_density_of_conduction_states_at_300_K_per_cm3": 3.7e+19, "conduction_bottom_at": "zone-boundary point k = (1, 0, 0)", "distance_to_the_next_conduction_band_eV": 0.52, "hole_mass_mₑ": 1.9, "hole_masses_by_direction_mₑ": {"along c": 0.92, "along b": 3.7, "along a": 4.9}, "hole_density_of_states_mass_mₑ": 6.5, "effective_density_of_valence_states_at_300_K_per_cm3": 4.2e+20, "valence_top_at": "near k = (0.2, 0.02, 0.49)", "distance_to_the_next_valence_band_eV": 0.0}, "structure": {"cell": {"a": 10.131, "b": 5.967, "c": 5.22}, "sites": [["Mg", "8b", 0.1691, 0.1619, 0], ["Nb", "4a", 0, 0.331, 0.5001], ["N", "4a", 0, 0.3486, 0.8813], ["N", "8b", 0.1558, 0.1753, 0.403]], "relaxed_in": "r²SCAN", "starting_structure": "a calculated one from the Materials Project"}, "ground_state": {"method": "r²SCAN", "program": "dft", "energy_above_hull_meV_per_atom": 44, "magnetic_order": "none"}, "notes_on_the_results": {"notes": ["Two bands meet at the valence top, to within 5 meV.", "The remaining notes are on the crystal's structure and ground state.", "The crystal lies 44 meV per atom above another structure of this formula, one from the Materials Project in space group C2/c."]}, "run_times": {"this_property": ["r²SCAN single point with band energies, 2 runs (12 atoms, 72 k-points): 8 s (bands at 1 k-point) and 17 s (bands at 68 k-points) on 4 vCPUs (AMD EPYC).", "r²SCAN single point with band energies, 5 runs (12 atoms, 72 k-points): from 7 s (bands at 161 k-points) to 17 s (bands at 320 k-points) on 16 vCPUs (AMD EPYC), summing to 60 s.", "BoltzTraP2, band interpolation and Boltzmann transport (12 atoms, 5 bands, 730 irreducible k-points): 39 s on 4 vCPUs (AMD EPYC).", "Together these used 20 vCPU-minutes."]}}